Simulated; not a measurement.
{"formula": "GaAs", "space_group": "F-43m", "property": "point defect", "of": {"defect": "interstitial Cl"}, "method": {"name": "DD-RSH-CAM supercell at one k-point, with the atoms relaxed from where r²SCAN left them after a search in PBEsol, and corrected for its size, with r²SCAN's changes of energy in a larger supercell of 128 atoms", "program": "VASP 6.6.1, with our DFT code for the band gap and the permittivities, and pydefect 0.10.1 for the correction", "known_error": "This sort of defect wasn't checked systematically, but donors' levels deeper than 0.1 eV were 0.4 eV from measured ones on average, and anion vacancies' 0.2 eV; those tests had no larger supercell and no relaxation in the hybrid. This method failed a later check on impurities of many sorts, though it would have passed without the cases in Ge. It missed 6 of 24 measured levels, and we allowed at most a fifth. With each missed one put at a band edge, it was off by 19% of the gap on average, and a guess of mid-gap by 28%. That leaves out 82 more, which it hadn't settled or hadn't been run for. Of the 17 in hosts other than Ge it missed 3, and was off by 14%, against that guess's 25%."}, "notes": ["Charges from +1 to −1 were calculated, in a supercell of 54 atoms whose images lie 12.0 Å apart. There, at one mean-value k-point, away from Γ, VASP relaxed eleven defect structures with PBEsol, and then, with r²SCAN, the best at each charge that the defect held. A relaxation stops, often at its first step in the second functional, once it is predicted to gain under 4 meV more in the first or 8 meV in the second, and that gain is counted. One that runs out of steps may have up to 50 meV left. The size correction (after Kumagai and Oba) uses a static permittivity of 13.6.", "Only its likeliest places were calculated, so a lower one may have been missed. Only the nearest neighbours are listed, so longer bonds may be left out."], "caution": "Some of these results are doubtful; see the notes after them.", "values": {"host_band_gap_eV": 1.53, "stable_charges": [1, -1], "transition_levels": [{"charges": "+1/-1", "above_valence_band_eV": 1.06, "below_conduction_band_eV": 0.46}]}, "structure": {"cell": {"a": 5.666}, "sites": [["Ga", "4a", 0, 0, 0], ["As", "4c", 0.25, 0.25, 0.25]], "relaxed_in": "r²SCAN", "starting_structure": "a measured one from the Crystallography Open Database"}, "ground_state": {"method": "r²SCAN", "program": "our DFT code", "energy_above_hull_meV_per_atom": 0, "magnetic_order": "none"}, "notes_on_the_results": {"notes": ["VASP then relaxed the perfect cell and three of the defect's structures in DD-RSH-CAM, on the same lattice. The perfect cell's atoms hardly moved. The valence-band top is the perfect cell's highest level, moved by r²SCAN's step from its k-point to the true top, and the gap of 1.5 eV is DD-RSH-CAM's by our DFT code. DD-RSH-CAM's share of exact exchange falls from 100% at short range to 9% at long range, which is the inverse of the crystal's electronic permittivity, and is half way between at 0.4 Å.", "With r²SCAN, VASP also relaxed the states that are stable or nearly so in a larger supercell, of 128 atoms whose images lie 16.0 Å apart, and corrected them likewise. That changed their energies by +0.41 eV at +1, +0.25 eV at 0 and −0.16 eV at −1. DD-RSH-CAM wasn't run in that cell, and its energies at those charges are given the same changes. A still larger cell might move a level by up to as much again, either way.", "As the Fermi level rises through the gap, the defect's charge goes from +1 to −1. (+1/−1) lies 1.06 eV above the valence-band top and 0.46 eV below the conduction-band bottom. It takes more than one electron at once (negative U), and there the charge 0 lies 0.46 eV higher by a hydrogen-like estimate.", "Counting from the valence-band top, the study from r²SCAN's energies, in HSE06's gap of 1.4 eV, has (+1/−1) at 0.95 eV. That puts (+1/−1) 0.40 eV below HSE06's conduction-band bottom.", "At a charge of −1, it has 4 Ga at 2.45 to 2.49 Å and 6 As at 2.95 Å. At a charge of +1, it has 1 Ga at 2.25 Å and 1 As at 2.33 Å, and one As atom has moved 0.9 Å away from it.", "The defect's own relaxation in DD-RSH-CAM gained 0.01 eV at +1, 0.02 eV at 0 and 0.00 eV at −1.", "The functionals r²SCAN, HSE06 and DD-RSH-CAM agree that this defect can turn positive (a donor level) or negative (an acceptor level), and that it is stable at a charge of +1 and −1. A level counts here however deep it is, and needn't dope the crystal. The one level that can be compared is (+1/−1): r²SCAN, HSE06 and DD-RSH-CAM put it 70%, 79% and 69% of the way up their gaps, and differ by 10% of the gap. These results aren't independent: each hybrid starts from r²SCAN's structures and spins and tries no other charge, and r²SCAN takes HSE06's band edges.", "Across a series of dopants between the atoms in this crystal, r²SCAN, HSE06 and DD-RSH-CAM mostly agree on the trend of the levels that all three give as values. Among 16 dopants, 66 pairs of those levels have the same charges and lie at least 5% of the gap apart in some functional, and all three put 65 of these pairs in the same order. That leaves out any level that one of them doesn't settle, on which they may agree less. On whether a dopant can turn positive, negative, both or neither anywhere in the gap, they agree for 18 of the 18 whose stable charges all three give.", "The remaining notes are on the crystal's structure and ground state.", "At its size, the gap in r²SCAN is typically 20 to 40% too narrow, by our tests, and can be under half the real one."]}, "run_times": {"this_property": ["Our DFT code, r²SCAN DFPT permittivity and Born charges with their ground state (2 atoms, 8×8×8 k-mesh, further k-points of its own for the field's response): 8 s on 4 vCPUs (Intel Xeon).", "Our DFT code, RPA@r²SCAN dielectric matrix at one q-point with its ground state (2 atoms, 2×2×2 k-mesh, 408 empty bands, 150 eV screening cutoff): 3 s on 4 vCPUs (Intel Xeon).", "Our DFT code, DD-RSH-CAM single point (2 atoms, 7×7×7 k-mesh): 7 s on 16 vCPUs (Intel Xeon).", "Our DFT code, DD-RSH-CAM's screened stand-in single point with band energies (2 atoms, 7×7×7 k-mesh, bands at 1 k-point): 9 s on 16 vCPUs (Intel Xeon).", "Our DFT code, r²SCAN single point (2 atoms, 6×6×6 k-mesh): 3 s on 4 vCPUs (AMD EPYC).", "Our DFT code, HSE06 single point with band energies (2 atoms, 7×7×7 k-mesh, bands at 1 k-point): 8 s on 16 vCPUs (AMD EPYC).", "Our DFT code, r²SCAN single point with band energies (2 atoms, 7×7×7 k-mesh, bands at 4 k-points): 4 s on 4 vCPUs (AMD EPYC).", "Our DFT code, r²SCAN DFPT Γ-point phonons, permittivity and Born charges with their ground state (2 atoms, 8×8×8 k-mesh, further k-points of its own for the field's response): 16 s on 4 vCPUs (Intel Xeon).", "pydefect, finite-size charge corrections, 18 runs: 2 to 3 s each on 4 vCPUs (AMD EPYC), summing to 47 s.", "Its runs, timed or not, include those on the perfect crystal, and the semilocal search for the defect's structures."]}}